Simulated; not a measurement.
{"formula": "TaVO5", "space_group": "Pnma", "property": "electronic permittivity and Born charges", "method": {"name": "HSE06 perturbation theory, with the ions held, on the structure from r²SCAN", "program": "dft", "known_error": "In our tests of HSE06 on 19 crystals without moments, the electronic permittivity was typically 2% from the measured one, and at worst 35% too low."}, "notes": ["The indices and the reflectance, at normal incidence, hold well below the gap and above the vibrations, and the polarisability is by Clausius and Mossotti's relation. A single permittivity is a mean over directions, and the single index and the reflectance follow from the mean electronic permittivity. The principal indices are listed lowest first, and the birefringence is their spread.", "Tensors have x along a and y in the plane of a and b, and a Born tensor is that of the atom at its site's listed position, with a row for each direction of the field. An element's sites are numbered in the structure's order.", "The structure's stability wasn't tested in HSE06.", "The values leave out spin–orbit coupling.", "The remaining notes are on the crystal's structure and ground state.", "In our tests on thirteen oxides of pentavalent V, the gap in r²SCAN was from 13% narrower than the measured one to 30% wider, and more often wider."], "values": {"electronic_permittivity": 4.01, "refractive_index": 2.0, "principal_refractive_indices": [1.989, 2.0, 2.019], "birefringence": 0.03, "reflectance_below_the_gap": 0.111, "electronic_polarisability_Å3_per_formula_unit": 13.8, "electronic_permittivity_tensor": [[4.08, 0, 0], [0, 4.0, 0], [0, 0, 3.96]], "born_charges_e": [{"site": "Ta", "mean": 9.13, "tensor": [[8.92, 0, -0.43], [0, 9.39, 0], [-0.07, 0, 9.07]]}, {"site": "V", "mean": 5.12, "tensor": [[5.53, 0, 0.19], [0, 4.89, 0], [-0.58, 0, 4.93]]}, {"site": "O1", "mean": -3.38, "tensor": [[-2.12, -1.67, -1.27], [-1.58, -4.59, -2.51], [-1.34, -2.67, -3.42]]}, {"site": "O2", "mean": -2.97, "tensor": [[-6.44, 0, 1.99], [0, -0.84, 0], [2.1, 0, -1.64]]}, {"site": "O3", "mean": -2.67, "tensor": [[-3.38, 0, -2.76], [0, -0.85, 0], [-2.62, 0, -3.77]]}, {"site": "O4", "mean": -2.61, "tensor": [[-1.25, 0.98, -0.69], [1.2, -4.0, 2.41], [-0.87, 2.29, -2.59]]}]}, "structure": {"cell": {"a": 11.896, "b": 5.549, "c": 6.975}, "sites": [["Ta", "4c", 0.0586, 0.25, 0.1573], ["V", "4c", 0.3456, 0.25, 0.9701], ["O", "4a", 0, 0, 0], ["O", "4c", 0.2046, 0.25, 0.0276], ["O", "4c", 0.4233, 0.25, 0.1767], ["O", "8d", 0.1238, -0.0006, 0.3417]], "relaxed_in": "r²SCAN", "starting_structure": "a measured one from the Crystallography Open Database"}, "ground_state": {"method": "r²SCAN", "program": "dft", "energy_above_hull_meV_per_atom": 0, "magnetic_order": "none"}, "run_times": {"this_property": ["HSE06 single point (28 atoms, 12 k-points): 53 s on 16 vCPUs (AMD EPYC).", "HSE06 DFPT permittivity and Born charges with their ground state (28 atoms, 12 k-points): 17 min on 16 vCPUs (AMD EPYC).", "Together these used 4.6 vCPU-hours."]}}